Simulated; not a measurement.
{"material": "amorphous Si₃₁B₂₆C₂₅H₁₈ at 1.835 g/cm³", "family": "covalent amorphous films", "design": {"base": "Si", "second": "H", "second_percent": 18, "third": "C", "third_percent": 25, "fourth": "B", "fourth_percent": 26, "packing": 77}, "nominal_atomic_percent": {"B": 26.0, "C": 25.0, "H": 18.0, "Si": 31.0}, "method": "One cell of this glass, which learned potentials quenched from the melt and DFT then relaxed. One cell's values scatter about the glass's. Springs hindered gas molecules from forming while it was hot, and where there is Si they also hinder any O from bonding to C or H. The density is an input. So fast a quench leaves far more dangling bonds than a real film has, and the composition may really crystallise or unmix. VASP then calculated the cells in r²SCAN+rVV10 at one k-point, without spin. A cell counts as relaxed if no force is over 0.15 eV/Å. A learned potential proposes how the ions follow a strain or a field, and directions in which it slides are pinned. That can leave one cell's modulus a fifth too high. The moduli are Voigt's averages, an upper bound. Neighbours are counted within 0.4 Å of the sum of their covalent radii but not across four-membered rings, and their means are over the atoms other than hydrogen. The mean bond length averages each kind of bond's median, and leaves out bonds to hydrogen. The formation energy is from the elements' crystals and molecules, whose runs had their own cutoff and k-meshes, with no correction. The electrons' responses are plain r²SCAN's. The spectrum is of independent electrons on a finer mesh, with the empty bands raised by HSE06's shift. The index is at 633 nm, from ε∞ in a finite field, with that spectrum's dispersion. A defect's absorption can pull a cell's index below √ε∞.", "check_against_measurements": {"summary": "Against measurements on deposited films, at their measured densities, this method's mean error, and its root-mean-square error in a change, were: Young's modulus 15% high and 31% (9 cases, and 4 with no value); index 31% high and 76% (10 cases, and 7 with no value); dielectric constant κ 4% low and 23% (13 cases, and 1 with no value). Over amorphous materials of all sorts, they were 1% high and 2% for 50 bond lengths, and 1% high and 13% for 53 coordination numbers. The index did no better than predicting no change. No formation energy or thermal conductivity was compared.", "properties": {"Young's modulus": {"bar": "missed, with an error in a change of 31%, against a bar of 22% and 143% for predicting no change", "least_change_taken_as_resolved": "37%"}, "dielectric constant κ": {"bar": "missed, with an error in a change of 23%, against a bar of 15% and 40% for predicting no change", "least_change_taken_as_resolved": "27%"}, "mean bond length": {"bar": "missed, with an error in a change of 2.7% among films, against a bar of 2% and 22% for predicting no change", "least_change_taken_as_resolved": "4%"}, "mean coordination number": {"bar": "missed, with an error in a change of 13% (15% among films), against a bar of 10% and 69% for predicting no change", "least_change_taken_as_resolved": "17%"}}, "failed": {"refractive index": "an error in a change of 76%, against a bar of 3.5% and 18% for predicting no change"}}, "atoms_in_the_cell": {"B": 30, "C": 28, "H": 20, "Si": 35}, "density_g_per_cm3": 1.835, "youngs_modulus_gpa": 89.832, "mean_coordination": 4.0, "mean_bond_length_angstrom": 1.929, "formation_energy_ev_per_atom": 0.262, "pressure_gpa": -1.628, "bulk_modulus_gpa": 55.366, "shear_modulus_gpa": 36.529, "failures": [], "structure_from_the_learned_potential": {"cubic_cell_side_angstrom": 11.461, "positions_angstrom": {"B": [[9.388, 1.288, 3.436], [0.038, 0.607, 6.391], [9.149, 6.308, 2.475], [3.779, 10.157, 9.713], [5.501, 0.81, 3.451], [2.006, 7.014, 3.118], [7.571, 3.353, 0.353], [5.794, 2.798, 5.35], [7.019, 2.67, 2.882], [0.185, 3.758, 11.315], [9.43, 2.594, 4.498], [0.665, 2.433, 1.86], [5.379, 8.846, 0.879], [8.87, 10.588, 8.607], [1.423, 10.19, 0.228], [1.887, 10.096, 9.985], [1.185, 8.751, 2.519], [10.691, 1.985, 9.439], [9.867, 4.036, 6.828], [6.957, 4.866, 1.901], [4.796, 6.21, 1.194], [11.191, 1.329, 7.851], [6.95, 7.384, 2.433], [0.192, 7.515, 2.515], [9.314, 9.043, 8.883], [10.302, 2.814, 7.924], [7.684, 4.116, 10.339], [3.128, 4.685, 2.235], [4.659, 4.124, 5.649], [4.757, 3.348, 4.068]], "C": [[0.436, 2.471, 10.413], [1.832, 8.969, 1.07], [5.937, 2.266, 3.96], [9.387, 10.441, 2.204], [3.891, 4.963, 0.816], [1.405, 10.001, 3.545], [0.585, 5.215, 10.922], [4.143, 8.114, 7.66], [10.032, 11.39, 3.243], [6.012, 6.097, 2.224], [10.672, 6.486, 2.124], [9.943, 5.574, 7.126], [8.209, 7.209, 3.382], [2.864, 8.797, 9.708], [3.145, 7.865, 8.711], [6.505, 3.343, 1.521], [11.121, 3.513, 1.372], [8.57, 2.485, 3.051], [4.385, 7.67, 0.765], [3.741, 3.406, 2.879], [4.007, 0.482, 3.387], [6.564, 11.085, 3.395], [1.858, 5.594, 2.283], [6.794, 8.643, 1.517], [8.899, 3.46, 5.72], [0.521, 11.29, 0.924], [1.037, 1.814, 3.245], [8.468, 5.105, 1.78]], "H": [[9.732, 9.417, 2.402], [8.981, 5.906, 7.531], [9.319, 8.161, 8.078], [6.731, 4.459, 9.682], [5.552, 5.831, 3.199], [1.085, 9.799, 4.57], [0.736, 5.357, 9.85], [2.753, 6.851, 8.801], [4.604, 7.194, 7.303], [2.029, 6.946, 4.318], [10.706, 5.849, 7.853], [1.039, 11.441, 6.187], [3.679, 8.592, 6.781], [7.411, 11.37, 4.032], [7.941, 6.586, 4.244], [1.136, 10.353, 9.091], [8.238, 4.232, 5.314], [10.106, 6.152, 6.213], [8.682, 8.123, 3.733], [4.559, 5.31, 5.691]], "Si": [[0.172, 4.874, 2.622], [2.73, 7.863, 11.338], [10.713, 6.48, 0.134], [7.487, 10.347, 1.903], [2.867, 1.948, 3.709], [10.029, 8.657, 10.773], [3.181, 2.692, 5.973], [5.236, 10.439, 4.602], [11.445, 3.012, 4.316], [4.645, 3.259, 1.193], [7.242, 9.379, 9.619], [4.481, 1.349, 7.393], [9.158, 0.495, 10.069], [9.233, 3.391, 1.573], [7.103, 11.252, 11.168], [3.709, 1.336, 0.115], [4.8, 10.689, 11.392], [3.282, 10.276, 3.381], [10.244, 10.73, 0.461], [5.199, 9.534, 8.395], [0.441, 0.014, 2.825], [3.327, 0.695, 9.342], [5.801, 3.264, 7.269], [2.172, 5.691, 0.378], [8.169, 0.018, 6.899], [9.857, 0.319, 5.216], [8.037, 2.406, 7.044], [1.306, 1.424, 0.295], [8.783, 2.855, 9.306], [8.474, 5.694, 11.368], [5.853, 11.031, 6.748], [1.366, 1.979, 8.891], [0.707, 2.743, 6.602], [7.776, 8.004, 11.426], [3.311, 8.329, 2.215]]}}, "structure_relaxed_by_dft": {"cubic_cell_side_angstrom": 11.461, "positions_angstrom": {"B": [[9.356, 1.263, 3.384], [0.057, 0.639, 6.349], [9.157, 6.307, 2.459], [3.877, 10.135, 9.743], [5.545, 0.849, 3.455], [1.964, 7.021, 3.162], [7.65, 3.321, 0.305], [5.813, 2.841, 5.377], [7.058, 2.673, 2.846], [0.228, 3.776, 11.297], [9.419, 2.555, 4.517], [0.699, 2.439, 1.839], [5.396, 8.837, 0.917], [8.966, 10.618, 8.594], [1.505, 10.239, 0.233], [2.013, 10.148, 10.002], [1.217, 8.787, 2.528], [10.684, 2.073, 9.397], [9.53, 3.958, 6.977], [6.993, 4.843, 1.863], [4.815, 6.183, 1.231], [11.281, 1.363, 7.817], [6.983, 7.353, 2.409], [0.172, 7.566, 2.457], [9.413, 9.053, 8.833], [10.524, 2.938, 7.888], [7.712, 4.134, 10.305], [3.15, 4.69, 2.268], [4.566, 4.051, 5.655], [4.808, 3.355, 4.033]], "C": [[0.49, 2.491, 10.394], [1.879, 8.998, 1.091], [5.982, 2.316, 3.978], [9.436, 10.418, 2.167], [3.905, 4.955, 0.826], [1.42, 10.035, 3.553], [0.621, 5.228, 10.912], [4.155, 8.14, 7.617], [10.042, 11.394, 3.212], [6.051, 6.07, 2.217], [10.686, 6.497, 2.116], [9.313, 5.483, 7.36], [8.226, 7.203, 3.375], [2.966, 8.745, 9.747], [3.268, 7.838, 8.741], [6.541, 3.331, 1.485], [11.178, 3.525, 1.333], [8.587, 2.479, 3.022], [4.39, 7.65, 0.854], [3.777, 3.421, 2.887], [4.033, 0.505, 3.391], [6.605, 11.137, 3.32], [1.905, 5.623, 2.314], [6.845, 8.608, 1.473], [8.79, 3.394, 5.723], [0.575, 11.309, 0.926], [1.017, 1.865, 3.251], [8.506, 5.106, 1.761]], "H": [[9.749, 9.386, 2.395], [8.264, 5.787, 7.263], [9.345, 8.174, 8.018], [6.739, 4.485, 9.677], [5.643, 5.754, 3.203], [1.112, 9.852, 4.589], [0.8, 5.402, 9.841], [2.985, 6.79, 8.887], [4.581, 7.251, 7.146], [1.923, 6.957, 4.365], [9.66, 5.794, 8.348], [1.062, 11.454, 6.172], [3.616, 8.709, 6.841], [7.452, 11.42, 3.968], [7.946, 6.557, 4.222], [1.258, 10.268, 9.069], [8.143, 4.183, 5.306], [9.873, 6.076, 6.622], [8.693, 8.116, 3.754], [4.414, 5.241, 5.618]], "Si": [[0.194, 4.881, 2.646], [2.75, 7.856, 11.362], [10.733, 6.467, 0.101], [7.529, 10.331, 1.842], [2.85, 1.956, 3.722], [10.091, 8.645, 10.751], [3.079, 2.61, 6.004], [5.303, 10.45, 4.546], [11.407, 3.051, 4.332], [4.679, 3.268, 1.186], [7.328, 9.383, 9.553], [4.49, 1.279, 7.334], [9.232, 0.496, 10.087], [9.273, 3.382, 1.532], [7.145, 11.245, 11.104], [3.755, 1.33, 0.118], [4.857, 10.693, 0.002], [3.313, 10.288, 3.391], [10.316, 10.719, 0.439], [5.277, 9.531, 8.361], [0.452, 0.048, 2.837], [3.421, 0.639, 9.326], [5.644, 3.297, 7.357], [2.196, 5.693, 0.404], [8.209, 0.055, 6.916], [9.875, 0.404, 5.198], [7.789, 2.404, 7.038], [1.351, 1.419, 0.287], [8.835, 3.035, 9.131], [8.5, 5.693, 11.333], [5.911, 10.998, 6.688], [1.385, 1.754, 8.972], [0.725, 2.786, 6.543], [7.834, 8.007, 11.361], [3.315, 8.323, 2.24]]}}, "run_times": ["melt and quenches on learned NEPs in LAMMPS, and an anneal on PET-MAD-S 1.6, 6 runs (113 to 115 atoms): 3,670 to 6,184 s each on 4 vCPUs (AMD EPYC, Intel Xeon).", "r²SCAN+rVV10 relaxation in VASP, 6 runs (113 to 115 atoms): 472 to 877 s each on 16 vCPUs (AMD EPYC, Intel Xeon).", "r²SCAN response to a field in VASP, 2 runs (113 to 115 atoms): 579 to 883 s each on 16 vCPUs (Intel Xeon).", "r²SCAN+rVV10 force constants in VASP (113 atoms): 891 s on 16 vCPUs (Intel Xeon).", "r²SCAN+rVV10 elastic constants in VASP, 6 runs (113 to 115 atoms): 620 to 1,086 s each on 16 vCPUs (AMD EPYC, Intel Xeon).", "HSE06 levels in VASP, 4 runs (113 to 115 atoms): 99 to 121 s each on 16 vCPUs (AMD EPYC, Intel Xeon).", "r²SCAN optical spectrum in VASP, 4 runs (113 to 115 atoms): 320 to 535 s each on 16 vCPUs (AMD EPYC, Intel Xeon).", "r²SCAN response to a field in VASP, with no result, 2 runs: 61 to 75 s each on 16 vCPUs (AMD EPYC).", "a step, with no result: 11,966 s on 16 vCPUs (AMD EPYC)."]}